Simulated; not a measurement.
{"step": "CC(O)O* → CCO* + O*", "face": "Cu(111)", "about": "Part of a network of reactions for the thermal atomic layer deposition of Cu on itself. The slab was cut from the crystal at rev-vdW-DF2's lattice (a = 3.608 Å), and is 6.2 Å thick, with its lowest 50% of atoms held. In rev-vdW-DF2's tests of this slab with Cl, CO and an adatom, a finer k-mesh than the energies' moved an energy of adsorption by up to 0.02 eV (1.4%), a wider cell (where the site was the same) by 0.03 eV (2.2%), and more held layers by 0.04 eV (3.0%), where the percentages are of those energies' mean size.", "method": "Plane-wave PAW DFT in our DFT code. rev-vdW-DF2 made the structures and vibrations, from starts that learned potentials proposed, and r²SCAN+rVV10, optB88-vdW and RPBE are single points on those structures. optB88-vdW is close kin to rev-vdW-DF2, so their agreement shows little, and RPBE has no dispersion, so it binds large fragments too weakly. A star marks what is adsorbed. Each fragment is alone in its cell on a clean face, where a film that grows is crowded and rough. Energies are electronic, with no zero-point energy unless they say so. The slab is Cu64, with its lowest 32 atoms held, in a cell of 0.90 nm² by 22.5 Å, with a dipole correction. Its k-mesh is 2×2 shifted for structures and 4×4 shifted for energies, which are extrapolated from a Gaussian smearing of 0.2 eV. Each energy had a search for lower electronic states. rev-vdW-DF2's also tested for a magnet, and the other methods have spin only where it found one. Wavenumbers are with the slab held still, so by the reduced mass the stretch of a bond to one of its atoms is too low, by up to about half where that atom is much the lighter. Reactants and products are each at their lowest found, and apart, from runs that aren't among those timed here. Atoms count as bonded within 1.22 times the sum of their covalent radii plus 0.1 Å, and hollows of different stacking aren't told apart.", "search": "The learned potential PET-MAD began 18 scans and 40 guesses with the bonds half made, and refined the lowest, which it also tried at 24 other places. Another learned potential climbed from 32 copies of the lowest tops. DFT tried 3 of the lowest paths, and a lower one may exist. Moves between sites and conformers are taken to be faster than the step. One calculator jumped between all these structures, which is the likely cause of any warning on its trajectory's energy.", "known_errors": ["Against 15 barriers of small molecules on Ru, Rh, Ir and NiAl, derived from measurements (three are those of functionals that match molecular beams, one of them RPBE), the mean absolute error was 0.41 eV (46% of the mean size) in rev-vdW-DF2, 0.50 (55%) in r²SCAN+rVV10, 0.35 (39%) in optB88-vdW and 0.16 (18%) in RPBE. On average rev-vdW-DF2 put the 7 from the gas 0.56 eV (77%) too low, the 5 splittings on the surface 0.29 eV (31%) too low and the 3 recombinations 0.28 eV (22%) too high. In rev-vdW-DF2, 29 differences between them of over 0.2 eV (0.87 on average) were 58% off, and 86% had the right sign. So rev-vdW-DF2 missed our pass mark (0.2 eV and 25%, with differences under 50% off and 85% right in sign). RPBE met it. Trends between faces are barely tested. No measured case had a halogen, a precursor or a large ligand, or was on Mo or a silicide.", "No measured case had B, Si, P, a bare cluster or a C–C scission, and the error in an energy of formation grows with each atom.", "A random 162 steps were searched again on PET-MAD alone, about three times as hard and from another seed. In rev-vdW-DF2 its top was over 0.1 eV lower (about 14% of a typical barrier) in 24, and that much higher in 11. Only 10 of the lower ones were converged saddles that lead to the products, and those were at most 0.5 eV lower.", "As a test of the program alone, VASP made r²SCAN+rVV10 single points on the same structures for 1099 steps of smaller fragments without spin. Its barriers differed from our DFT code's by a mean 0.004 eV (0.6% of their mean size), and by at most 0.03."], "outcome": "The top is a saddle that was converged on DFT's forces, with a negative curvature along its mode. DFT relaxations from its two sides gave the structures before and after it. Those could stop at 0.05 eV/Å, so either may be a shelf and no true minimum.", "top_above_the_reactants_eV": {"rev-vdW-DF2": 0.33, "r²SCAN+rVV10": 0.23, "optB88-vdW": 0.32, "RPBE": 0.51, "range": "0.28 eV, 81% of their mean size (0.10 eV without RPBE)"}, "reaction_energy_eV": {"rev-vdW-DF2": -0.86, "r²SCAN+rVV10": -1.08, "optB88-vdW": -0.9, "RPBE": -0.78, "range": "0.30 eV, 33% of their mean size (0.22 eV without RPBE)", "signs": "agree"}, "rates": {"about": "By transition-state theory, at kT/h over the highest in free energy of the top and the two sides, with no tunnelling, diffusion or count of equivalent paths. Where two fragments meet, a constant is per site, and is to be multiplied by both coverages. The adsorbate's atoms vibrate harmonically on a rigid slab, with imaginary modes and those under 50 cm⁻¹ raised to that, which understates the entropy of what is loosely bound.", "°C": [200, 300, 400], "forward": {"rev-vdW-DF2_zero_point_change_to_the_top_eV": -0.04, "rev-vdW-DF2_prefactor_over_the_top_at_300_°C_per_s": "4.3e+12", "log10_rate_constant_per_s": {"rev-vdW-DF2": [9.5, 10.1, 10.5], "r²SCAN+rVV10": [10.6, 11.0, 11.3], "optB88-vdW": [9.6, 10.2, 10.6], "RPBE": [7.6, 8.5, 9.2], "range": [3.0, 2.5, 2.1], "range_without_RPBE": [1.1, 0.9, 0.8]}}, "backward": {"rev-vdW-DF2_zero_point_change_to_the_top_eV": -0.04, "rev-vdW-DF2_prefactor_over_the_top_at_300_°C_per_s": "2.7e+12", "log10_rate_constant_per_s": {"rev-vdW-DF2": [0.2, 2.4, 3.9], "r²SCAN+rVV10": [-1.1, 1.3, 3.0], "optB88-vdW": [-0.1, 2.1, 3.6], "RPBE": [-0.9, 1.5, 3.1], "range": [1.3, 1.1, 0.9], "range_without_RPBE": [1.3, 1.1, 0.9]}}}, "in_rev-vdW-DF2": {"apart": {"CC(O)O*": "C to 3 Cu; O to 1 Cu", "CCO*": "C to 3 Cu", "O*": "O to 3 Cu"}, "along_the_path": {"before": {"eV_against_the_top_on_the_structures_mesh": -0.39, "parting_C2–O3_Å": 1.31, "bonded": "C to 3 Cu; O to 1 Cu"}, "top": {"eV_against_the_top_on_the_structures_mesh": 0.0, "parting_C2–O3_Å": 1.79, "bonded": "C to 3 Cu; O to 3 Cu"}, "after": {"eV_against_the_top_on_the_structures_mesh": -1.05, "parting_C2–O3_Å": 4.19, "bonded": "C to 3 Cu; O to 3 Cu"}}, "at_the_top": {"bonds_to_the_slab_Å": {"C1–Cu(s)": [1.91, 1.93, 1.99], "O3–Cu(s)": [1.97, 2.0, 2.01]}, "own_bonds_Å": {"C1–C2": 1.4, "C2–O4": 1.18}, "bader_charge_e": -1.31, "bader_charges_e": {"C1": -0.47, "C2": 1.14, "O3": -0.91, "O4": -1.07}, "work_function_eV": {"clean": 5.02, "with_it": 5.69}, "d_band_centre_of_the_bonded_atoms_when_clean_eV": -2.44, "largest_move_of_a_slab_atom_Å": 0.17, "wavenumbers_cm-1": "399i 56 157 282 293 297 369 450 559 614 1085 1889", "structure_Å": "C1 0.00 0.00 1.23; C2 0.93 -0.06 2.27; O3 2.43 0.02 1.31; O4 1.11 -0.13 3.43; Cu(s) -0.08 -1.51 0.03; Cu(s) -1.35 0.82 0.16; Cu(s) 1.24 0.91 -0.05; Cu(s) 3.83 0.84 0.12; Cu(s) 2.53 -1.51 0.07"}}, "run_times": ["a search for a fragment's poses with the learned potential PET-MAD (68 atoms): 414 s on 16 vCPUs (AMD EPYC).", "a search for a step's saddles with the learned potential PET-MAD (68 atoms): 455 s on 16 vCPUs (AMD EPYC).", "rev-vdW-DF2 search for a saddle and its ends in our DFT code, with the learned potential PET-MAD choosing the steps (68 atoms): 799 s on 16 vCPUs (Intel Xeon).", "rev-vdW-DF2 relaxation of a slab in our DFT code (64 atoms): 33 s on 16 vCPUs (AMD EPYC).", "rev-vdW-DF2 single point on a slab in our DFT code, with a search for lower electronic states, 3 runs (64 to 68 atoms): 61 to 352 s each on 16 vCPUs (AMD EPYC, Intel Xeon).", "r²SCAN+rVV10 single point on a slab in our DFT code, with a search for lower electronic states, 2 runs (64 to 68 atoms): 156 to 205 s each on 16 vCPUs (AMD EPYC, Intel Xeon).", "optB88-vdW single point on a slab in our DFT code, with a search for lower electronic states, 2 runs (64 to 68 atoms): 51 to 57 s each on 16 vCPUs (AMD EPYC).", "RPBE single point on a slab in our DFT code, with a search for lower electronic states, 2 runs (64 to 68 atoms): 42 to 157 s each on 16 vCPUs (AMD EPYC, Intel Xeon).", "searches for saddles and their ends with a learned potential, and not DFT (68 atoms): 5 s on one shared H100.", "rev-vdW-DF2 force constants of an adsorbate by finite differences in our DFT code (68 atoms): 708 s on 16 vCPUs (Intel Xeon)."]}